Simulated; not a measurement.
{"film": "amorphous InGaZnO₄ (cooled at 270 K/ps)", "defect": "an oxygen vacancy", "method": "Plane-wave PAW DFT in VASP 6.6.1, with the potentials In_d, Ga_d_GW, Zn, O and H, at 450 eV, in a periodic amorphous cell of about 72 metal atoms, made self-consistent at the one k-point (¼, ¼, ¼). Each run begins with a rough one in PBEsol, which in a charged cell gives a BRMIX warning, as it starts from neutral atoms. Every run is a single point at a structure that r²SCAN relaxed in our DFT code, in a cell that a learned potential had quenched. A defect's structure is a minimum from a search about one site. It needn't be the lowest there, nor its charge the stable one. The cell has one defect for about 100 O, and a uniform background cancels any charge. Its O are matched to the perfect film's by the least movement, which also names any vacant site, and a distance from the defect is from the nearest of that site and its H. r²SCAN and LAK are meta-GGAs, and HSE06 is a screened hybrid. A quadrupole coupling, as NMR sees it, is C_Q = eQV_zz/h, where V_zz is the largest principal value in size of the electric field gradient at the nucleus, with the atoms at rest and no spin. η is that tensor's asymmetry, from 0 to 1, and near 1 the sign of C_Q means little. Q is 2.85783 for ²H, −25.58 for ¹⁷O, 772 for ¹¹⁵In, 107 for ⁷¹Ga and 122 for ⁶⁷Zn, in mb (Pyykkö, Mol. Phys. 116, 1328, 2018), the last good to 8%. The cores are frozen, so their polarisation is left out. The atoms described are any H, any hydroxyl's O, the nearest metal to any H on metal and, where electrons are trapped, the nearby metal or pair of metals whose spheres gain most s electrons in r²SCAN. Beside an H, those must also match the metals that hold the electrons in our DFT code. If that leaves no O or no metal, the most changed one is added, which is that within 4 Å whose 1s level the defect moves most, up or down. In, Ga and Zn count as bonded to O within 2.65, 2.35 and 2.5 Å, and to H within 2.45, 2.2 and 2.25, and H to O within 1.3.", "film's_making": "The film is modelled by 8 cubic, periodic and stoichiometric cells of 168 atoms, with no surface and no hydrogen of their own. A learned potential cooled each from a melt, at 270 K/ps from 1,900 to 700 K, at no pressure. r²SCAN relaxed the cells to zero pressure, though a cube keeps a shear stress of about 1 GPa, and aged them: it put a vacancy (neutral, and +2) or a proton at each O, or a hydride beside each metal atom, relaxed, undid that and relaxed again, and kept any form that was over 0.04 eV lower with no O–O or metal–metal bond. A wider search can still find lower ones. A sputtered or ALD film isn't made so, and its structure may differ.", "known_errors": "Against PySCF's r²SCAN with all electrons in 11 small molecules, the gradients at In, Ga and Zn were on average 10 to 12% too small with the usual potentials, and 2 to 4% with semicore ones, which free the next s and p shells. With either they were about 4% too small at O, and 3% too large at H. In four cells of amorphous InGaZnO₄, semicore potentials raised In's by 10%, Ga's by 9% and Zn's by 4%. No value here is corrected for that. In five defects' cells with the usual potentials, a cutoff of 600 eV or four k-points moved an element's in r²SCAN by under 1% on average. No larger cell was tried, and no second code has repeated a film.", "lab_check": "Against seven measured couplings of Zn, Ga and O in crystalline oxides and hydroxides, r²SCAN's median miss was 20%, which misses our bar of 15%, LAK's 20% and HSE06's 18%. r²SCAN's were 20 to 26% too small at three Ga, 43% at the one Zn, and up to 17% too large at three O. With semicore potentials, which we tried afterwards, its median miss was 18%. We found none at In or H, or in a film.", "series": "Quadrupole couplings: oxygen vacancies in amorphous InGaZnO₄ (cooled at 270 K/ps)", "cell": {"name": "cell 3, site 101", "atoms_with_no_defect": "In24 Ga24 Zn24 O96", "side_Å": 13.01, "film's_density_g/cm³": 5.75}, "charge": "0", "metals_about_the_vacant_site_in_the_perfect_film": "In2Ga", "atoms_within_4_Å_of_the_defect_or_described_below,_by_their_numbers_in_this_cell,_xyz_in_Å": "the vacant site: 0.00 0.00 0.00; In 9: 0.42 -0.80 0.39; In 19: 1.06 1.75 -0.73; O 160: -0.97 0.61 1.99; O 98: -1.19 -2.15 1.23; O 112: 1.69 -1.98 -1.03; O 113: 1.58 -0.95 2.21; O 124: -2.80 -0.72 -0.04; Ga 46: -2.28 -0.57 1.72; O 106: 0.67 2.86 1.06; O 80: 2.99 0.91 -1.13; Ga 35: -0.48 2.32 2.39; O 116: 0.22 2.94 -2.22; Zn 48: 3.31 -1.00 -1.44; Zn 56: -2.73 -2.72 0.05; Ga 33: 1.81 0.57 3.42", "about_this_form": ["This form is a minimum in r²SCAN, but not in HSE06. Relaxing it in HSE06 in our DFT code led to another structure, with a move of 1.3 Å and a formation energy about 0.2 eV lower. All values here, HSE06's included, are at r²SCAN's structure.", "In r²SCAN this form's highest filled level lies 0.3 to 0.7 eV under the conduction edge. "], "nuclei": [{"nucleus": "¹⁷O of atom 160", "is": "the most changed O within 4 Å", "neighbours_(and_how_many_O_each_metal_has)": "Ga at 1.79 Å (4 O), Ga at 1.82 Å (4 O), In at 2.55 Å (4 O)", "from_the_defect_Å": 2.3, "in_the_perfect_film": "Ga at 1.84 Å (4 O), Ga at 1.91 Å (4 O), Ga at 1.96 Å (4 O)", "moved_from_there_Å": 0.81, "in_the_perfect_film_in_r²SCAN": {"C_Q_MHz": 6.61, "η": 0.26}, "C_Q_MHz": {"r²SCAN": -5.93, "LAK": -5.53, "HSE06": -6.23}, "η": {"r²SCAN": 0.55, "LAK": 0.53, "HSE06": 0.54}}, {"nucleus": "¹¹⁵In of atom 9", "is": "a metal with a share of the trapped electrons", "neighbours": "O at 2.17, 2.24, 2.25 and 2.55 Å; nearest metal In at 2.86 Å", "from_the_defect_Å": 0.99, "in_the_perfect_film": "O at 2.04, 2.08, 2.18, 2.19 and 2.24 Å; nearest metal Ga at 2.88 Å", "moved_from_there_Å": 1.21, "s_electrons_gained_in_r²SCAN": 0.16, "in_the_perfect_film_in_r²SCAN": {"C_Q_MHz": -234, "η": 0.67}, "C_Q_MHz": {"r²SCAN": -226, "LAK": -234, "HSE06": -242}, "η": {"r²SCAN": 0.4, "LAK": 0.36, "HSE06": 0.4}}, {"nucleus": "¹¹⁵In of atom 19", "is": "a metal with a share of the trapped electrons", "neighbours": "O at 2.09, 2.14, 2.15 and 2.44 Å; nearest metal In at 2.86 Å", "from_the_defect_Å": 2.17, "in_the_perfect_film": "O at 2.03, 2.09, 2.13, 2.13 and 2.42 Å; nearest metal Ga at 3.03 Å", "moved_from_there_Å": 0.09, "s_electrons_gained_in_r²SCAN": 0.1, "in_the_perfect_film_in_r²SCAN": {"C_Q_MHz": 235, "η": 0.56}, "C_Q_MHz": {"r²SCAN": -184, "LAK": -186, "HSE06": -195}, "η": {"r²SCAN": 0.68, "LAK": 0.64, "HSE06": 0.68}}], "other_atoms_within_4_Å": {"columns": "the atom (and its neighbours), its distance from the defect in Å, C_Q in MHz in the perfect film in r²SCAN, the same here in r²SCAN, LAK and HSE06, and η here in r²SCAN", "rows": ["O 98 (In2GaZn) 2.74 3.76 2.97 2.82 3.10 0.35", "O 112 (InGaZn) 2.80 6.01 5.32 4.91 5.56 0.29", "O 113 (In2Ga2, was InGa2) 2.88 -4.11 1.98 1.82 2.13 0.80", "O 124 (Ga2Zn) 2.90 5.35 3.92 3.64 4.07 0.69", "Ga 46 (4 O) 2.92 22.7 27.4 27.5 28.5 0.52", "O 106 (InGa2) 3.13 5.82 5.32 4.87 5.54 0.38", "O 80 (InZn3, was InZn2) 3.32 4.64 1.58 1.29 1.75 0.78", "Ga 35 (4 O) 3.36 13.5 -7.9 -8.0 -8.3 0.80", "O 116 (In2Zn) 3.69 5.39 5.57 5.17 5.74 0.62", "Zn 48 (4 O) 3.74 10.1 15.7 16.0 16.3 0.43", "Zn 56 (4 O) 3.86 -21.2 -22.5 -22.9 -23.6 0.50", "Ga 33 (4 O) 3.91 23.7 24.1 24.1 24.9 0.48"]}, "run_times": ["r²SCAN ground state, with core levels and field gradients, in VASP, 2 runs (167 to 168 atoms): 626 to 805 s each on 16 vCPUs (AMD EPYC).", "LAK ground state, with core levels and field gradients, in VASP (167 atoms): 920 s on 16 vCPUs (Intel Xeon).", "HSE06 ground state, with core levels and field gradients, in VASP (167 atoms): 4,524 s on 16 vCPUs (AMD EPYC)."]}